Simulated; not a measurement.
{"formula": "Cu10Mn2Sb4S13", "space_group": "I-42m", "property": "magnetic ordering temperature, exchange couplings and magnons", "method": {"name": "r²SCAN linear response, with a classical Monte Carlo", "program": "The DFT code and UppASD 6.0.2", "known_error": "On insulators it came within a fifth of the measured ordering temperature for 10 of 16 in our first test, but within a quarter for only 3 of 11 in a second, where it gave 0.5 to 5 times the measured one."}, "notes": ["The spins are turned slightly, with all the electrons free to relax, and the energy is mapped on E = −Σ J e·e over pairs of unit vectors, so a positive J favours parallel spins.", "The magnons are from linear spin-wave theory without anisotropy.", "The response is on a k-mesh of 64 points, with 302 empty bands and a smearing of 0.05 eV.", "The Curie–Weiss temperature is much rougher than an ordering temperature, and can have the wrong sign where couplings compete.", "A coupling's neighbours are the number of such pairs that an atom of its first site has, on average.", "With the same couplings, quantum spins S would have mean-field and Curie–Weiss temperatures (S + 1)/S times as large as these classical ones.", "For Cr, Mn, Fe and Ni, r²SCAN's couplings are about 1.1 to 1.7 times too strong (judging by Alaei et al., arXiv:2504.15764). Classical spins order too low, which partly hides that in the temperature.", "The values leave out spin–orbit coupling.", "The remaining notes are on the crystal's structure and ground state.", "r²SCAN can choose the wrong magnetic order, or give one to a crystal that really has none."], "caution": "The crystal's structure or ground state is in some doubt; see the notes after the results.", "structure": {"cell": {"a": 10.282, "c": 10.609}, "sites": [["Cu", "4d", 0, 0.5, 0.25], ["Cu", "8f", 0.2226, 0, 0], ["Cu", "8g", 0.2558, 0, 0.5], ["Mn", "4e", 0, 0, 0.2252], ["Sb", "8i", 0.228, 0.228, 0.2394], ["S", "2a", 0, 0, 0], ["S", "8i", 0.1218, 0.1218, 0.6281], ["S", "16j", 0.1125, 0.3642, 0.8836]], "relaxed_in": "r²SCAN", "starting_structure": "a calculated one from the Materials Project"}, "values": {"neel_temperature_K": 88, "mean_field_temperature_K": 145, "curie_weiss_temperature_K": -143, "model_keeps_the_order": true, "magnon_bandwidth_meV": 15, "fastest_magnon_speed_km_per_s": 8.7, "slowest_magnon_speed_km_per_s": 5.8, "mean_spins_with_what_they_induce_μB": {"Mn": 4.92}, "chief_couplings": [{"pair": "Mn–Mn", "distance_Å": 4.78, "neighbours": 1, "spins": "opposed", "J_meV": -18.0}, {"pair": "Mn–Mn", "distance_Å": 5.83, "neighbours": 1, "spins": "opposed", "J_meV": 0.5}, {"pair": "Mn–Mn", "distance_Å": 7.29, "neighbours": 4, "spins": "opposed", "J_meV": -5.0}]}, "ground_state": {"method": "r²SCAN", "program": "dft", "energy_above_hull_meV_per_atom": 47, "magnetic_order": "antiferromagnetic"}, "notes_on_the_results": {"notes": ["In this calculation it is an insulator.", "All of one atom's couplings add up to: Mn +37.5 meV. In such a sum each counts as positive where it favours this order. The model fades them out between 7 and 14 Å, and each sum is of the faded ones, though the chief couplings are given whole. In the model, parallel spins lie 37 meV per spin above this order, with the structure held.", "In the model this order is stable against every small turn, so no spiral, canting or other order lies lower.", "The remaining notes are on the crystal's structure and ground state.", "Without a U, the gap in r²SCAN of a compound with moments on an open d shell can be several times too narrow."]}, "run_times": {"this_property": ["r²SCAN single point (29 atoms, 3×3×3 k-mesh, spin-polarised, light settings): 15 s on 16 vCPUs (AMD EPYC).", "r²SCAN single point with exchange couplings (29 atoms, 4×4×4 k-mesh, spin-polarised): 12 min on 16 vCPUs (AMD EPYC).", "UppASD, classical Heisenberg Monte Carlo temperature scan with the model's ground state and spin waves (2 spins and 36 couplings per cell, supercells of some thousands of spins): 20 s on 16 vCPUs (AMD EPYC).", "Together these used 3.4 vCPU-hours."]}}